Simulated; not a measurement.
{"material": "NbH₂ on AlGaN₂(0001)", "family": "contacts to nitride semiconductors", "design": {"semiconductor": "AlGaN2", "face": "(0001)", "contact": "NbH2"}, "name": "NbH₂ on AlGaN₂(0001)", "semiconductor": "AlGaN2", "semiconductor_face": "(0001)", "contact": "NbH2", "contact_structure": "relaxed from COD 9009022", "contact_space_group": "Fm-3m", "spin": "none, so any magnetic order is left out", "terminating_element": null, "segregated_element": null, "method": "Periodic cells of alternating semiconductor and contact, each with two interfaces and its own orientation of the contact, which takes the strain. The learned potential PET-MAD chose each cell's endings and arrangement. Our DFT code then relaxed all but the semiconductor's middle in r²SCAN (PAW, 480 eV). A barrier joins r²SCAN's Fermi level to the bulk's HSE06 band edges through the electrostatic potential in that middle, with spin–orbit coupling in the valence edge. It is the named face's, and the interface energy is the mean of that face's and the opposite one's. The interface energy is against the bulk semiconductor and the strained contact, whose strain energy is the learned potential's, at the chemical potentials given, which are in the middle of any range that is left free, and against the pure element for any added atoms. That with no reservoir has each cell at the potentials that favour it least, of those that the two crystals allow with the difference between the two mixed elements held as given. A relaxation has settled once its forces are under 0.12 eV/Å and the next step promises under 0.03 eV, or once they are under 0.35 eV/Å and two steps have gained under 0.03 eV.", "check_against_measurements": {"summary": "This method failed its comparison with measurements on such contacts. Against published electron barriers of 13 contacts on GaN and AlN, it was 1.16 eV off (root mean square), though studies of n-type and p-type layers differ by more than that among themselves. Within one study, the difference between two contacts was 1.00 eV off, which is worse than the 0.42 eV of predicting none. AlGaN₂, BN, most compounds and interface energies are unchecked. That comparison came before the search was made to favour stoichiometric faces, and a rerun of most of its cases was still worse than predicting none. The calculated gaps of GaN and AlN are 3.15 and 5.61 eV, against a measured 3.43 (Liu et al., MRS Proceedings) and 6.02 (Physical Review B 82, 075208, 2010). So these values are this method's, and aren't known to be a real contact's.", "properties": {}}, "notes": ["across this face the ordered alloy is a stack of pure planes, and each face is tried with only three of its four endings, so which parent compound's layer the contact meets, and a surplus of up to a plane, needn't be a preference", "on this polar face the barrier is rough, as the potential's slope in the semiconductor's middle is followed in a straight line to the face", "every interface is clean and at 0 K; the search lets the outer 3 to 4 Å of each crystal mix, which for a reactive metal can take up most or all of the contact, as that may be only 11 Å thick", "the search is short and can miss the lowest arrangement, and the barriers have no image lowering or band bending", "the k-mesh is shifted to leave out the zone's centre, so states at a band's very edge aren't sampled; a negative barrier means that the Fermi level lies in the band, and its size is rough", "VASP supplied the band edges' small steps from the k-mesh to the true extrema, and the spin–orbit shift", "the two mixed elements' chemical potentials differ as the energies of formation of AlN and GaN do, or as nearly as the contact allows", "in choosing the cells, any more or less N than a stoichiometric face has was priced at whichever end of the semiconductor's range of chemical potentials favours it least", "AlGaN₂ is an ordered crystal, which stands for the alloy with equal parts", "the search could add or remove outer atoms, so the element that meets the contact needn't be the one that usually ends this face"], "caution": "Some of these results are doubtful; see the notes after them.", "electron_barrier_eV": 2.13, "hole_barrier_eV": 2.05, "hse06_band_gap_eV": 4.18, "interface_energy_J_per_m2": -0.3, "interface_energy_with_no_reservoir_J_per_m2": 0.49, "values_are": "means over the cells", "cells_without_a_result": 0, "barrier_standard_error_eV": 0.19, "barrier_standard_error_is": "from the 0.27 eV by which such a contact's cells usually scatter", "chemical_potentials_against_the_elements_eV": {"Al": -2.6, "Ga": -0.65, "N": -0.65, "Nb": -0.41, "H": -0.2}, "cells": [{"contact_face": "(111)", "contact_strains_percent": [-2.2, -2.2], "area_angstrom2": 25.7, "formula": "H27Al12Ga12N27Nb15", "electron_barrier_eV": 2.17, "hole_barrier_eV": 2.01, "interface_energy_J_per_m2": -0.35, "rough_electron_barrier_at_the_opposite_face_eV": 2.06, "k_mesh": [6, 6, 1], "largest_force_eV_per_angstrom": 0.089, "relaxation_settled": true, "thickest_mixed_layer_angstrom": 0.0, "contact_atoms": 42, "contact_atoms_over_3.6_angstrom_from_the_semiconductors": 24, "structure_from_the_learned_potential": {"lattice_angstrom": [[0.0, 5.448, 0.0], [-4.718, -2.724, 0.0], [1.704, -0.931, 34.338]], "species": ["H", "H", "H", "H", "H", "H", "Nb", "Nb", "Nb", "H", "H", "H", "N", "N", "N", "Ga", "Ga", "Ga", "N", "N", "N", "Al", "Al", "Al", "N", "N", "N", "Ga", "Ga", "Ga", "N", "N", "N", "Al", "Al", "Al", "N", "N", "N", "Ga", "Ga", "Ga", "N", "N", "N", "Al", "Al", "Al", "N", "N", "N", "Ga", "Ga", "Ga", "N", "N", "N", "Al", "Al", "Al", "N", "N", "N", "Nb", "Nb", "Nb", "H", "H", "H", "H", "H", "H", "Nb", "Nb", "Nb", "H", "H", "H", "H", "H", "H", "Nb", "Nb", "Nb", "H", "H", "H", "H", "H", "H", "Nb", "Nb", "Nb"], "cartesian_positions_angstrom": [[-3.145, -0.009, -14.696], [-1.572, 2.715, -14.696], [0.0, -0.009, -14.696], [0.004, 1.814, -13.383], [-3.141, 1.814, -13.383], [-1.569, -0.91, -13.383], [-1.568, 2.724, -12.66], [-3.141, -0.0, -12.66], [0.004, -0.0, -12.66], [-1.569, 0.908, -12.106], [-3.142, -1.816, -12.106], [0.004, 3.632, -12.106], [-0.0, -0.002, -10.512], [-3.145, -0.002, -10.512], [-1.573, 2.722, -10.512], [0.0, 1.814, -9.848], [-1.572, -0.91, -9.848], [-3.145, 1.814, -9.848], [-0.001, 1.815, -7.895], [-3.144, 1.815, -7.895], [-1.572, -0.907, -7.895], [-3.146, -0.001, -7.315], [0.001, -0.0, -7.315], [-1.573, 2.725, -7.315], [-3.146, 0.001, -5.429], [-0.002, 0.001, -5.429], [-1.574, 2.724, -5.429], [-4.719, -0.907, -4.757], [-1.574, 4.54, -4.757], [-3.146, 1.817, -4.757], [-4.718, -0.908, -2.798], [-1.573, 4.54, -2.798], [-3.145, 1.816, -2.798], [-3.145, 0.0, -2.226], [0.0, 0.0, -2.226], [-1.573, 2.724, -2.226], [-3.145, 0.0, -0.334], [0.0, 0.0, -0.334], [-1.573, 2.724, -0.334], [-4.718, -0.908, 0.334], [-1.573, 4.54, 0.334], [-3.145, 1.816, 0.334], [-4.718, -0.908, 2.3], [-1.573, 4.54, 2.3], [-3.145, 1.816, 2.3], [-3.145, 0.0, 2.872], [0.0, 0.0, 2.872], [-1.573, 2.724, 2.872], [-3.147, 0.001, 4.773], [-0.002, 0.001, 4.773], [-1.574, 2.725, 4.773], [-4.719, -0.907, 5.423], [-1.574, 4.541, 5.423], [-3.146, 1.817, 5.423], [-3.146, 1.816, 7.397], [-1.573, -0.908, 7.397], [-0.0, 1.816, 7.397], [-3.146, 0.0, 7.95], [-0.001, 0.001, 7.95], [-1.574, 2.725, 7.95], [-1.575, 2.721, 9.852], [-3.148, -0.003, 9.852], [-0.002, -0.003, 9.852], [-0.008, 3.638, 10.91], [-3.153, -1.81, 10.91], [-1.58, 0.913, 10.91], [-1.573, -0.908, 11.737], [-3.146, 1.816, 11.737], [-4.719, -0.908, 11.737], [-4.626, 0.88, 12.897], [-3.054, 3.604, 12.897], [-1.481, 0.88, 12.897], [-1.472, 4.509, 13.649], [-3.044, 1.785, 13.65], [-4.617, -0.939, 13.65], [-4.616, 2.692, 14.352], [-1.47, 2.692, 14.352], [-3.043, -0.032, 14.352], [-3.02, 1.779, 15.637], [-4.593, -0.945, 15.637], [-1.447, 4.503, 15.636], [-4.594, 2.688, 16.317], [-1.448, 2.688, 16.317], [-3.021, -0.036, 16.317], [-1.446, 0.87, 17.028], [-3.019, 3.594, 17.028], [-4.592, 0.87, 17.028], [-4.588, 2.692, 18.299], [-1.442, 2.692, 18.299], [-3.015, -0.032, 18.299], [-1.443, 0.877, 19.004], [-3.015, 3.601, 19.004], [-4.588, 0.877, 19.004]]}, "structure_relaxed_in_r2scan": {"lattice_angstrom": [[0.0, 5.448, 0.0], [-4.718, -2.724, 0.0], [1.662, -0.933, 34.419]], "species": ["H", "H", "H", "H", "H", "H", "Nb", "Nb", "Nb", "H", "H", "H", "N", "N", "N", "Ga", "Ga", "Ga", "N", "N", "N", "Al", "Al", "Al", "N", "N", "N", "Ga", "Ga", "Ga", "N", "N", "N", "Al", "Al", "Al", "N", "N", "N", "Ga", "Ga", "Ga", "N", "N", "N", "Al", "Al", "Al", "N", "N", "N", "Ga", "Ga", "Ga", "N", "N", "N", "Al", "Al", "Al", "N", "N", "N", "Nb", "Nb", "Nb", "H", "H", "H", "H", "H", "H", "Nb", "Nb", "Nb", "H", "H", "H", "H", "H", "H", "Nb", "Nb", "Nb", "H", "H", "H", "H", "H", "H", "Nb", "Nb", "Nb"], "cartesian_positions_angstrom": [[-3.146, -0.001, -14.736], [-1.573, 2.723, -14.736], [-0.0, -0.001, -14.736], [-0.002, 1.816, -13.42], [-3.148, 1.816, -13.42], [-1.575, -0.908, -13.42], [-1.575, 2.724, -12.674], [-3.148, -0.0, -12.674], [-0.002, -0.0, -12.674], [-1.574, 0.907, -12.134], [-3.147, -1.817, -12.134], [-0.002, 3.631, -12.134], [-0.002, 0.0, -10.521], [-3.148, 0.0, -10.521], [-1.575, 2.724, -10.521], [-0.002, 1.816, -9.861], [-1.575, -0.908, -9.861], [-3.148, 1.816, -9.861], [-0.002, 1.816, -7.888], [-3.147, 1.816, -7.888], [-1.574, -0.908, -7.888], [-3.147, 0.0, -7.316], [-0.002, 0.0, -7.316], [-1.574, 2.724, -7.316], [-3.146, 0.0, -5.421], [-0.001, 0.0, -5.421], [-1.574, 2.724, -5.421], [-4.719, -0.908, -4.76], [-1.574, 4.54, -4.76], [-3.146, 1.816, -4.76], [-4.718, -0.908, -2.798], [-1.573, 4.54, -2.798], [-3.145, 1.816, -2.798], [-3.145, 0.0, -2.226], [0.0, 0.0, -2.226], [-1.573, 2.724, -2.226], [-3.145, 0.0, -0.334], [0.0, 0.0, -0.334], [-1.573, 2.724, -0.334], [-4.718, -0.908, 0.334], [-1.573, 4.54, 0.334], [-3.145, 1.816, 0.334], [-4.718, -0.908, 2.3], [-1.573, 4.54, 2.3], [-3.145, 1.816, 2.3], [-3.145, 0.0, 2.872], [0.0, 0.0, 2.872], [-1.573, 2.724, 2.872], [-3.138, -0.002, 4.762], [0.008, -0.002, 4.762], [-1.565, 2.722, 4.762], [-4.71, -0.91, 5.428], [-1.564, 4.538, 5.428], [-3.137, 1.814, 5.428], [-3.128, 1.812, 7.386], [-1.556, -0.913, 7.386], [0.017, 1.811, 7.386], [-3.128, -0.005, 7.956], [0.018, -0.005, 7.956], [-1.555, 2.719, 7.956], [-1.542, 2.716, 9.837], [-3.115, -0.008, 9.837], [0.03, -0.008, 9.837], [0.033, 3.623, 10.952], [-3.112, -1.825, 10.952], [-1.539, 0.899, 10.952], [-1.537, -0.918, 11.698], [-3.11, 1.806, 11.698], [-4.683, -0.918, 11.698], [-4.652, 0.893, 12.936], [-3.079, 3.617, 12.936], [-1.506, 0.893, 12.936], [-1.493, 4.52, 13.699], [-3.066, 1.796, 13.699], [-4.638, -0.928, 13.699], [-4.636, 2.704, 14.408], [-1.491, 2.704, 14.408], [-3.064, -0.02, 14.408], [-3.056, 1.795, 15.662], [-4.628, -0.929, 15.662], [-1.483, 4.519, 15.662], [-4.629, 2.704, 16.389], [-1.483, 2.704, 16.389], [-3.056, -0.02, 16.389], [-1.48, 0.886, 17.051], [-3.053, 3.61, 17.051], [-4.626, 0.886, 17.051], [-4.631, 2.699, 18.332], [-1.486, 2.699, 18.332], [-3.058, -0.025, 18.332], [-1.485, 0.882, 18.999], [-3.057, 3.606, 18.999], [-4.63, 0.882, 18.999]]}}, {"contact_face": "(111)", "contact_strains_percent": [-2.2, -2.2], "area_angstrom2": 25.7, "formula": "H27Al12Ga12N27Nb15", "electron_barrier_eV": 2.09, "hole_barrier_eV": 2.09, "interface_energy_J_per_m2": -0.25, "rough_electron_barrier_at_the_opposite_face_eV": 2.04, "k_mesh": [6, 6, 1], "largest_force_eV_per_angstrom": 0.105, "relaxation_settled": true, "thickest_mixed_layer_angstrom": 0.0, "contact_atoms": 42, "contact_atoms_over_3.6_angstrom_from_the_semiconductors": 24, "structure_from_the_learned_potential": {"lattice_angstrom": [[0.0, 5.448, 0.0], [-4.718, -2.724, 0.0], [-1.481, 0.994, 34.366]], "species": ["H", "H", "H", "H", "H", "H", "Nb", "Nb", "Nb", "H", "H", "H", "N", "N", "N", "Ga", "Ga", "Ga", "N", "N", "N", "Al", "Al", "Al", "N", "N", "N", "Ga", "Ga", "Ga", "N", "N", "N", "Al", "Al", "Al", "N", "N", "N", "Ga", "Ga", "Ga", "N", "N", "N", "Al", "Al", "Al", "N", "N", "N", "Ga", "Ga", "Ga", "N", "N", "N", "Al", "Al", "Al", "N", "N", "N", "Nb", "Nb", "Nb", "H", "H", "H", "H", "H", "H", "Nb", "Nb", "Nb", "H", "H", "H", "H", "H", "H", "Nb", "Nb", "Nb", "H", "H", "H", "H", "H", "H", "Nb", "Nb", "Nb"], "cartesian_positions_angstrom": [[-3.139, -0.002, -14.714], [0.006, -0.002, -14.714], [-1.566, 2.722, -14.714], [-4.711, 0.908, -13.4], [-1.566, 0.908, -13.4], [-3.138, -1.816, -13.4], [-4.713, -2.724, -12.682], [-3.14, 0.0, -12.682], [-1.567, 2.724, -12.682], [-3.14, 1.815, -12.158], [-1.567, -0.909, -12.158], [0.005, 1.815, -12.158], [0.001, 5.446, -10.526], [-1.572, 2.722, -10.526], [-3.145, -0.002, -10.526], [-1.572, -0.91, -9.85], [0.001, 1.814, -9.85], [-3.144, 1.814, -9.85], [-1.572, -0.909, -7.897], [0.0, 1.815, -7.897], [-3.145, 1.815, -7.897], [-3.145, -0.001, -7.316], [0.0, -0.001, -7.316], [-1.573, 2.723, -7.316], [-3.146, 0.0, -5.429], [-0.001, 0.0, -5.429], [-1.574, 2.724, -5.429], [-4.719, -0.908, -4.756], [-1.574, 4.54, -4.756], [-3.146, 1.816, -4.756], [-4.718, -0.908, -2.798], [-1.573, 4.54, -2.798], [-3.145, 1.816, -2.798], [-3.145, 0.0, -2.226], [0.0, 0.0, -2.226], [-1.573, 2.724, -2.226], [-3.145, 0.0, -0.334], [0.0, 0.0, -0.334], [-1.573, 2.724, -0.334], [-4.718, -0.908, 0.334], [-1.573, 4.54, 0.334], [-3.145, 1.816, 0.334], [-4.718, -0.908, 2.3], [-1.573, 4.54, 2.3], [-3.145, 1.816, 2.3], [-3.145, 0.0, 2.872], [0.0, 0.0, 2.872], [-1.573, 2.724, 2.872], [-3.147, 0.001, 4.774], [-0.001, 0.001, 4.774], [-1.574, 2.725, 4.774], [-4.719, -0.907, 5.423], [-1.574, 4.541, 5.423], [-3.146, 1.817, 5.423], [-1.574, -0.909, 7.397], [-4.719, -0.908, 7.397], [-3.146, 1.815, 7.397], [-1.574, 2.724, 7.954], [-4.72, -2.724, 7.954], [-3.147, -0.0, 7.954], [-0.006, -0.004, 9.861], [-3.151, -0.004, 9.861], [-1.578, 2.72, 9.861], [-0.009, 1.81, 10.925], [-1.582, 4.534, 10.925], [-3.155, 1.81, 10.925], [-3.149, -1.817, 11.75], [-0.004, 3.631, 11.751], [-1.577, 0.907, 11.751], [-4.656, -0.858, 12.912], [-1.51, -0.858, 12.912], [-3.083, 1.866, 12.912], [-3.077, -1.758, 13.666], [-4.65, 0.966, 13.667], [-1.504, 0.966, 13.667], [-1.502, 2.781, 14.364], [-4.648, -2.668, 14.364], [-3.075, 0.056, 14.364], [-4.623, 0.983, 15.65], [-3.05, -1.741, 15.65], [-1.478, 0.983, 15.65], [-1.479, 2.801, 16.33], [-4.625, -2.647, 16.33], [-3.052, 0.077, 16.33], [-3.05, 1.892, 17.04], [-1.477, -0.832, 17.04], [-4.623, -0.832, 17.04], [-1.474, 2.808, 18.31], [-4.619, -2.64, 18.31], [-3.046, 0.084, 18.31], [-3.049, 1.902, 19.014], [-1.476, -0.822, 19.014], [-4.621, -0.822, 19.014]]}, "structure_relaxed_in_r2scan": {"lattice_angstrom": [[0.0, 5.448, 0.0], [-4.718, -2.724, 0.0], [-1.503, 0.966, 34.446]], "species": ["H", "H", "H", "H", "H", "H", "Nb", "Nb", "Nb", "H", "H", "H", "N", "N", "N", "Ga", "Ga", "Ga", "N", "N", "N", "Al", "Al", "Al", "N", "N", "N", "Ga", "Ga", "Ga", "N", "N", "N", "Al", "Al", "Al", "N", "N", "N", "Ga", "Ga", "Ga", "N", "N", "N", "Al", "Al", "Al", "N", "N", "N", "Ga", "Ga", "Ga", "N", "N", "N", "Al", "Al", "Al", "N", "N", "N", "Nb", "Nb", "Nb", "H", "H", "H", "H", "H", "H", "Nb", "Nb", "Nb", "H", "H", "H", "H", "H", "H", "Nb", "Nb", "Nb", "H", "H", "H", "H", "H", "H", "Nb", "Nb", "Nb"], "cartesian_positions_angstrom": [[-3.151, -0.002, -14.748], [-0.006, -0.002, -14.748], [-1.579, 2.722, -14.748], [-4.72, 0.906, -13.425], [-1.574, 0.906, -13.425], [-3.147, -1.818, -13.425], [-4.72, -2.726, -12.688], [-3.147, -0.002, -12.688], [-1.575, 2.722, -12.688], [-3.148, 1.815, -12.199], [-1.575, -0.909, -12.199], [-0.003, 1.815, -12.199], [-0.001, 5.446, -10.53], [-1.574, 2.722, -10.53], [-3.146, -0.002, -10.53], [-1.574, -0.91, -9.858], [-0.001, 1.814, -9.858], [-3.146, 1.814, -9.858], [-1.573, -0.909, -7.887], [-0.001, 1.815, -7.887], [-3.146, 1.815, -7.887], [-3.146, -0.001, -7.316], [-0.001, -0.001, -7.316], [-1.573, 2.723, -7.316], [-3.146, -0.001, -5.421], [-0.0, -0.0, -5.421], [-1.573, 2.724, -5.421], [-4.718, -0.908, -4.761], [-1.573, 4.54, -4.761], [-3.146, 1.816, -4.761], [-4.718, -0.908, -2.798], [-1.573, 4.54, -2.798], [-3.145, 1.816, -2.798], [-3.145, 0.0, -2.226], [0.0, 0.0, -2.226], [-1.573, 2.724, -2.226], [-3.145, 0.0, -0.334], [0.0, 0.0, -0.334], [-1.573, 2.724, -0.334], [-4.718, -0.908, 0.334], [-1.573, 4.54, 0.334], [-3.145, 1.816, 0.334], [-4.718, -0.908, 2.3], [-1.573, 4.54, 2.3], [-3.145, 1.816, 2.3], [-3.145, 0.0, 2.872], [0.0, 0.0, 2.872], [-1.573, 2.724, 2.872], [-3.14, 0.004, 4.763], [0.005, 0.004, 4.763], [-1.568, 2.728, 4.763], [-4.713, -0.903, 5.428], [-1.567, 4.545, 5.428], [-3.14, 1.821, 5.428], [-1.562, -0.899, 7.386], [-4.708, -0.899, 7.386], [-3.135, 1.825, 7.386], [-1.562, 2.733, 7.964], [-4.707, -2.714, 7.964], [-3.134, 0.009, 7.964], [0.022, 0.016, 9.847], [-3.123, 0.016, 9.847], [-1.551, 2.74, 9.847], [0.02, 1.834, 10.965], [-1.553, 4.558, 10.965], [-3.125, 1.834, 10.965], [-3.122, -1.797, 11.707], [0.023, 3.651, 11.707], [-1.55, 0.927, 11.707], [-4.664, -0.867, 12.943], [-1.518, -0.867, 12.943], [-3.091, 1.857, 12.943], [-3.087, -1.766, 13.71], [-4.659, 0.958, 13.71], [-1.514, 0.958, 13.71], [-1.515, 2.775, 14.422], [-4.661, -2.673, 14.422], [-3.088, 0.051, 14.422], [-4.652, 0.965, 15.675], [-3.079, -1.759, 15.675], [-1.507, 0.965, 15.675], [-1.507, 2.781, 16.405], [-4.652, -2.667, 16.405], [-3.08, 0.057, 16.405], [-3.081, 1.875, 17.066], [-1.508, -0.849, 17.066], [-4.654, -0.849, 17.066], [-1.507, 2.78, 18.347], [-4.652, -2.668, 18.347], [-3.08, 0.056, 18.347], [-3.082, 1.872, 19.013], [-1.509, -0.852, 19.013], [-4.654, -0.852, 19.013]]}}], "notes_on_the_results": {"notes": ["in cells 1 and 2 the two interfaces together hold much more N than the semiconductor's formula gives, as the search could add and remove atoms; a real contact with less N to draw on could have another barrier", "a negative interface energy may mean that the two crystals gain by reacting, or may come from where a free chemical potential was put in its range. The barrier is that of the arrangements found, and another search could give a different one", "the search could add or remove atoms at the chemical potentials given, as if from a reservoir, and the interface energy includes what that gained; had the two crystals been their only source, with pure elements left over or the alloy's proportions shifted, the same cells would give 0.49 J/m², or less if those elements reacted in turn"]}, "run_times": ["structure search with the learned potential PET-MAD, 3 runs (93 to 238 atoms): 665 to 1,584 s each on 16 vCPUs (AMD EPYC, Intel Xeon).", "r²SCAN relaxation in our DFT code, 2 runs (93 atoms): 139 to 140 s each on 16 vCPUs (Intel Xeon).", "r²SCAN single point in our DFT code (93 atoms): 309 s on 16 vCPUs (Intel Xeon).", "r²SCAN single point in our DFT code (93 atoms): 51 s on 16 vCPUs (AMD EPYC)."]}